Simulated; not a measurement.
{"formula": "RhAs3", "space_group": "Im-3", "property": "relaxed structure and ground state", "method": {"name": "optB86b-vdW", "program": "VASP 6.6.1", "in_general": "The crystal is relaxed with density functional theory in VASP, a plane-wave PAW code, using optB86b-vdW, a nonlocal van der Waals functional, with spin. DFT starts from a learned potential's guess (PET-MAD or PET-OMat) where that lies near the starting structure, and from the starting structure too where the guess goes far. A few collinear magnetic orders are tried wherever a moment survives, and the relaxation keeps the starting symmetry unless such an order lowers it. All this is at 0 K, for perfectly ordered crystals, without zero-point energy, spin–orbit coupling or a Hubbard U. VASP gives the energies, forces and stresses, and our own optimiser moves the atoms and the cell, with the stress corrected for the finite cutoff."}, "values": {"volume_Å3_per_atom": 19.31, "density_g_per_cm3": 7.04, "formation_energy_eV_per_atom": -0.413, "band_gap_eV": 0.0, "magnetic_order": "none"}, "structure": {"cell": {"a": 8.518}, "sites": [["Rh", "8c", 0.25, 0.25, 0.25], ["As", "24g", 0, 0.1465, 0.348]], "relaxed_in": "optB86b-vdW", "starting_structure": "a measured one from the Crystallography Open Database", "before_relaxation": {"space_group": "Im-3", "cell": {"a": 8.451}, "sites": [["Rh", "8c", 0.25, 0.25, 0.25], ["As", "24g", 0, 0.1459, 0.3483]]}}, "measured": ["Measured at an unlisted temperature: a = 8.451 Å (Acta Chemica Scandinavica A 28, 99, 1974; COD 9015095). The relaxed volume is 2.4% larger. In the measured cell, the relaxed fractional coordinates put every atom within 0.01 Å of its measured place."], "notes_on_the_results": {"notes": ["Relaxed RhAs₃: space group Im-3, 16 atoms in the primitive cell, 19.31 Å³ per atom, 7.04 g/cm³", "Neighbours: Rh has 6 As at 2.45 Å [RhAs₆ octahedron, angles 84 to 96°]. As has 2 Rh at 2.45 Å and 2 As at 2.50 and 2.59 Å.", "Formation energy: −0.413 eV per atom, from fcc Rh (space group Fm-3m) and grey As (space group R-3m).", "Magnetism: no moments survive from a start with parallel spins.", "Band gap (optB86b-vdW): none, or under 0.05 eV, as the valence and conduction bands touch or nearly do. The density of states at the Fermi level, averaged over about 0.1 eV, is under 0.02 per eV per atom."]}, "run_times": {"this_calculation": ["VASP, optB86b-vdW single point, 2 runs (16 atoms): 55 s (3×3×3 k-mesh, spin-polarised, light settings) and 1.9 min (6×6×6 k-mesh) on 32 vCPUs.", "The learned potential PET-OMat, finite-difference Hessian to precondition DFT's relaxation (16 atoms): 13 s on 4 vCPUs (AMD EPYC).", "VASP, optB86b-vdW relaxation (16 atoms, 4×4×4 k-mesh, 3 steps): 2.5 min on 32 vCPUs (AMD EPYC).", "VASP, optB86b-vdW single point with band energies (16 atoms, 6×6×6 k-mesh, bands at 135 k-points): 7.0 min on 32 vCPUs (AMD EPYC).", "Together these used 6.6 vCPU-hours."]}}